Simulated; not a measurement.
{"formula": "Y5Sc4In4", "space_group": "I4/m", "property": "electric field gradients and quadrupole couplings", "method": {"name": "r²SCAN", "program": "dft", "known_error": "In our tests on 74 crystals, 83 quadrupole couplings of various elements lay typically 10% from the measured ones, and within 25% four times in five, though small ones can be far off."}, "notes": ["The gradients are for atoms at rest. Vzz is the tensor's principal value of largest size. A coupling is the size of eQVzz/h, for the isotope's tabulated quadrupole moment Q (Stone, IAEA, INDC(NDS)-0833, 2021). A site's number counts its element's sites in the structure's order.", "Spin–orbit coupling is left out, which can move the gradients at and beside In. In our tests it moved some heavy elements' by next to nothing, and Bi's in Bi₂Se₃ by over half."], "caution": "Some of these results are doubtful; see the notes after them.", "structure": {"cell": {"a": 12.253, "c": 4.751}, "sites": [["Y", "2a", 0, 0, 0], ["Y", "8h", 0.3061, 0.3848, 0], ["Sc", "8h", 0.0996, 0.5796, 0], ["In", "8h", 0.0762, 0.2479, 0]], "relaxed_in": "r²SCAN", "starting_structure": "a calculated one from the Alexandria database"}, "values": {"sites": {"Y1": {"Vzz_1e21_V_per_m2": -0.43, "asymmetry": 0.0}, "Y2": {"Vzz_1e21_V_per_m2": -2.79, "asymmetry": 0.15}, "Sc": {"Vzz_1e21_V_per_m2": 2.7, "asymmetry": 0.1, "isotope": "45Sc", "quadrupole_coupling_size_MHz": 14.4, "highest_NQR_line_MHz": 3.07}, "In": {"Vzz_1e21_V_per_m2": 4.72, "asymmetry": 0.55, "Vzz_axis": "at right angles to c (towards a neighbouring Y)", "isotope": "115In", "quadrupole_coupling_size_MHz": 88.1, "highest_NQR_line_MHz": 14.3}}}, "ground_state": {"method": "r²SCAN", "program": "dft", "energy_above_hull_meV_per_atom": 38, "magnetic_order": "none"}, "notes_on_the_results": {"notes": ["By Löwdin's projections, In's p orbital along the axis of Vzz holds 0.98 electrons, and the two across it 1.00 each on average. These counts move charge from anions to cations, so they compare only between sites with like neighbours, and to about 0.03 electron. In our tests an imbalance of under 0.2 electron followed the gradient poorly.", "At Y1, Y2 and Sc, a coarser mesh of k-points may change the gradient by up to a quarter, or by 0.04 × 10²¹ V/m² where it is small."]}, "run_times": {"this_property": ["r²SCAN single point with electric field gradients, 2 runs (13 atoms): 11 s (324 k-points) and 16 s (648 k-points) on 16 vCPUs (AMD EPYC).", "r²SCAN single point (13 atoms, 324 k-points): 16 s on 16 vCPUs (AMD EPYC).", "Together these used 11 vCPU-minutes."]}}